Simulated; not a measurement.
{"formula": "LaAgOS", "space_group": "Pcca", "property": "refractive index and optical absorption", "method": {"name": "r²SCAN by independent particles, moved to HSE06's gap, without excitons, local fields, phonons or spin–orbit coupling", "program": "dft", "known_error": "In our tests on 54 crystals with direct gaps over 1.2 eV, it missed the refractive index measured below the gap by 3% on average, while Abbe numbers were about a quarter too high, and absorption near the edge was often only half the measured."}, "notes": ["r²SCAN misplaces the f levels of La, so the transitions from or to them are unreliable.", "The onsets share the error of HSE06's gap. In our tests on 80 compounds of Cu or Ag, HSE06 missed the measured gap by 0.35 eV on average, and was usually too narrow.", "Coordinates of k are in the reciprocal axes of the conventional cell.", "The remaining notes are on the crystal's structure and ground state.", "r²SCAN puts Cu's and Ag's filled d levels too high, so such a compound's gap is typically 0.6 to 1.1 eV too narrow, and can close."], "values": {"refractive_index_at_long_wavelengths": 2.45, "electronic_permittivity": 6.02, "refractive_index_at_589_nm": 2.6, "refractive_index_at_589_nm_by_polarisation": {"along a": 2.59, "along b": 2.62, "along c": 2.58}, "birefringence_at_long_wavelengths": 0.035, "birefringence_at_589_nm": 0.044, "abbe_number": 13, "onset_of_direct_absorption_at_1_per_μm_eV": 3.52, "onset_above_band_gap_eV": 0.14, "onset_of_direct_absorption_at_10_per_μm_eV": 3.76, "direct_absorption_at_589_nm_per_μm": 0, "efficiency_of_an_ideal_solar_cell_0.5_μm_thick_by_direct_absorption_percent": 1.2}, "structure": {"cell": {"a": 5.706, "b": 9.423, "c": 5.753}, "sites": [["Ag", "4d", 0.25, 0, 0.141], ["La", "4c", 0, 0.3684, 0.25], ["O", "4e", 0.25, 0.5, 0.0009], ["S", "4c", 0, 0.7978, 0.25]], "relaxed_in": "r²SCAN", "starting_structure": "a calculated one from the Open Quantum Materials Database"}, "ground_state": {"method": "r²SCAN", "program": "dft", "energy_above_hull_meV_per_atom": 0, "magnetic_order": "none"}, "notes_on_the_results": {"notes": ["Every transition is moved up by 0.57 eV, which makes the least direct gap 3.44 eV, as in HSE06. The band gap in HSE06 is 3.38 eV, and without phonons nothing is absorbed between the two.", "The transition across r²SCAN's least direct gap, at the zone-boundary point k = (0, 0.5, 0), is forbidden or nearly so: its Kane energy 2|p|²/m is under 0.01 eV. The first transition at that point whose mean Kane energy is 1 eV or more lies 0.30 eV higher.", "The polarisations' onsets lie close together: their spread, from where one reaches 1 per μm to where all do, is 0.06 eV.", "Up to 10 eV, the mean ε₂, smoothed by 0.1 eV, has peaks of 8.7 at 4.1 eV, 10 at 4.8 eV and 5.9 at 8.2 eV.", "The remaining notes are on the crystal's structure and ground state.", "The crystal's relaxation began in space group P2_1 with 16 atoms in the primitive cell, and ended within 0.03 Å of the higher symmetry of space group Pcca."]}, "run_times": {"this_property": ["HSE06 single point with band energies (16 atoms, 32 k-points, bands at 5 k-points): 32 s on 16 vCPUs (AMD EPYC).", "r²SCAN single point with independent-particle optics (16 atoms, 60 k-points, 30-point k-mesh for the optics, 193 bands, k·p interpolation between the k-points): 95 s on 4 vCPUs (Intel Xeon).", "r²SCAN single point with independent-particle optics (16 atoms, 60 k-points, 1 k-point for the optics, 77 empty bands): 31 s on 4 vCPUs (Intel Xeon).", "Together these used 17 vCPU-minutes."]}}